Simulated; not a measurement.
{"series": "on several surfaces: TaCl₅ dissociates at its bond to Cl", "what_changes": "the surface", "about": "These values are gathered from the members' own records, and the series may have further members that aren't given here. A pair of members is compared in the methods that have both. The methods disagree on it if two put it in opposite orders, each by more than any stated margin, and it's otherwise too close to tell if one is within that margin. Signs are counted likewise. A percentage is null where the mean size is within the margin. Agreement between methods doesn't show that they're right.", "quantities": [{"quantity": "the barrier from the lowest earlier minimum on the surface to the saddle, in eV", "methods_and_checks": [{"for": ["bare Al(111)", "bare Cu(111)", "bare Ir(111)", "bare Mo(110)", "bare Pt(111)", "bare Rh(111)", "bare Ru(0001)", "bare Ta(110)", "bare TiN(100)", "bare W(110)"], "about": "Plane-wave PAW DFT on slabs in the DFT code, with no zero-point terms. A learned potential proposed the structures, r²SCAN+rVV10 converged them, and any other method is a single point on those. This sort of step missed our check against measurements. Against 10 barriers from the gas to the dissociation of H₂, CH₄ and NH₃ on elemental metals, derived from experiments, r²SCAN+rVV10 was off by 0.34 eV on average (55% of their mean size), and too low in 9. Of 24 differences over 0.3 eV between those cases, r²SCAN+rVV10 had the right sign in 24, and was off by 0.26 eV (35%) on average. Most of the references are for a rigid face, where ours relaxes. That of H₂ on Ru is on the way in from the gas, where ours is a later saddle. No precursor was checked. RPBE has no dispersion term, so can put a state that dispersion binds, as it does a large adsorbed molecule, far too high. The methods' agreement is therefore also counted without it."}, {"for": ["bare Co(0001)"], "about": "Plane-wave PAW DFT on slabs in the DFT code, with no zero-point terms. A learned potential proposed the structures, r²SCAN+rVV10 converged them, and any other method is a single point on those. This sort of step missed our check against measurements. Against 10 barriers from the gas to the dissociation of H₂, CH₄ and NH₃ on elemental metals, derived from experiments, r²SCAN+rVV10 was off by 0.34 eV on average (55% of their mean size), and too low in 9. Of 24 differences over 0.3 eV between those cases, r²SCAN+rVV10 had the right sign in 24, and was off by 0.26 eV (35%) on average. Most of the references are for a rigid face, where ours relaxes. That of H₂ on Ru is on the way in from the gas, where ours is a later saddle. No precursor was checked. The methods' agreement is therefore also counted without them."}], "members": [{"member": "bare Al(111)", "r²SCAN+rVV10": 0.09, "rev-vdW-DF2": 0.12, "RPBE": 0.04}, {"member": "bare Co(0001)", "r²SCAN+rVV10": 0.03, "rev-vdW-DF2": 0.09, "RPBE": 0.08}, {"member": "bare Cu(111)", "r²SCAN+rVV10": 0.2, "rev-vdW-DF2": 0.23, "RPBE": 0.21}, {"member": "bare Ir(111)", "r²SCAN+rVV10": 0.23, "rev-vdW-DF2": 0.25, "RPBE": 0.21}, {"member": "bare Mo(110)", "note": "A path with no barrier was found."}, {"member": "bare Pt(111)", "note": "Its own record lists a doubt.", "r²SCAN+rVV10": 0.21, "rev-vdW-DF2": 0.2, "RPBE": 0.04}, {"member": "bare Rh(111)", "note": "Its own record lists a doubt.", "r²SCAN+rVV10": 0.07, "rev-vdW-DF2": 0.06, "RPBE": 0.02}, {"member": "bare Ru(0001)", "r²SCAN+rVV10": 0.09, "rev-vdW-DF2": 0.11, "RPBE": 0.13}, {"member": "bare Ta(110)", "note": "A path with no barrier was found."}, {"member": "bare TiN(100)", "r²SCAN+rVV10": 1.04, "rev-vdW-DF2": 1.03, "RPBE": 1.04}, {"member": "bare W(110)", "note": "A path with no barrier was found."}], "agreement": {"margin": 0.03, "rev-vdW-DF2 against r²SCAN+rVV10": {"on_each_member's_sign": {"agree": 7, "disagree": 0, "too_close_to_tell": 1}, "on_each_pair's_order": {"agree": 19, "disagree": 0, "too_close_to_tell": 9}, "mean_difference": 0.0163, "mean_absolute_difference_as_percent_of_the_mean_size": 9.7, "mean_absolute_difference_in_changes_between_members_as_percent_of_their_mean_size": 9.7}, "RPBE against r²SCAN+rVV10": {"on_each_member's_sign": {"agree": 6, "disagree": 0, "too_close_to_tell": 2}, "on_each_pair's_order": {"agree": 16, "disagree": 4, "too_close_to_tell": 8}, "mean_difference": -0.0238, "mean_absolute_difference_as_percent_of_the_mean_size": 19.9, "mean_absolute_difference_in_changes_between_members_as_percent_of_their_mean_size": 26.3}}}, {"quantity": "the largest rise on the whole way from the reactants to the products, any desorption included, in eV", "methods_and_checks": [{"for": ["bare Al(111)", "bare Cu(111)", "bare Ir(111)", "bare Mo(110)", "bare Pt(111)", "bare Rh(111)", "bare Ru(0001)", "bare Ta(110)", "bare TiN(100)", "bare W(110)"], "about": "Plane-wave PAW DFT on slabs in the DFT code, with no zero-point terms. A learned potential proposed the structures, r²SCAN+rVV10 converged them, and any other method is a single point on those. This sort of step missed our check against measurements. Against 10 barriers from the gas to the dissociation of H₂, CH₄ and NH₃ on elemental metals, derived from experiments, r²SCAN+rVV10 was off by 0.34 eV on average (55% of their mean size), and too low in 9. Of 24 differences over 0.3 eV between those cases, r²SCAN+rVV10 had the right sign in 24, and was off by 0.26 eV (35%) on average. Most of the references are for a rigid face, where ours relaxes. That of H₂ on Ru is on the way in from the gas, where ours is a later saddle. No precursor was checked. RPBE has no dispersion term, so can put a state that dispersion binds, as it does a large adsorbed molecule, far too high. The methods' agreement is therefore also counted without it."}, {"for": ["bare Co(0001)"], "about": "Plane-wave PAW DFT on slabs in the DFT code, with no zero-point terms. A learned potential proposed the structures, r²SCAN+rVV10 converged them, and any other method is a single point on those. This sort of step missed our check against measurements. Against 10 barriers from the gas to the dissociation of H₂, CH₄ and NH₃ on elemental metals, derived from experiments, r²SCAN+rVV10 was off by 0.34 eV on average (55% of their mean size), and too low in 9. Of 24 differences over 0.3 eV between those cases, r²SCAN+rVV10 had the right sign in 24, and was off by 0.26 eV (35%) on average. Most of the references are for a rigid face, where ours relaxes. That of H₂ on Ru is on the way in from the gas, where ours is a later saddle. No precursor was checked. The methods' agreement is therefore also counted without them."}], "members": [{"member": "bare Al(111)", "r²SCAN+rVV10": 0.09, "rev-vdW-DF2": 0.12, "RPBE": 0.15}, {"member": "bare Co(0001)", "r²SCAN+rVV10": 0.03, "rev-vdW-DF2": 0.09, "RPBE": 0.08}, {"member": "bare Cu(111)", "r²SCAN+rVV10": 0.2, "rev-vdW-DF2": 0.23, "RPBE": 1.12}, {"member": "bare Ir(111)", "r²SCAN+rVV10": 0.23, "rev-vdW-DF2": 0.25, "RPBE": 0.21}, {"member": "bare Mo(110)", "note": "No saddle was found. Its own record lists a doubt.", "r²SCAN+rVV10": 0.0}, {"member": "bare Pt(111)", "note": "Its own record lists a doubt.", "r²SCAN+rVV10": 0.21, "rev-vdW-DF2": 0.2, "RPBE": 0.5}, {"member": "bare Rh(111)", "note": "Its own record lists a doubt.", "r²SCAN+rVV10": 0.07, "rev-vdW-DF2": 0.06, "RPBE": 0.02}, {"member": "bare Ru(0001)", "r²SCAN+rVV10": 0.09, "rev-vdW-DF2": 0.11, "RPBE": 0.16}, {"member": "bare Ta(110)", "note": "A path with no barrier was found. The rise from the adsorbed complex is unknown."}, {"member": "bare TiN(100)", "r²SCAN+rVV10": 1.04, "rev-vdW-DF2": 1.03, "RPBE": 1.04}, {"member": "bare W(110)", "note": "No saddle was found.", "r²SCAN+rVV10": 0.0}], "agreement": {"margin": 0.03, "rev-vdW-DF2 against r²SCAN+rVV10": {"on_each_member's_sign": {"agree": 7, "disagree": 0, "too_close_to_tell": 1}, "on_each_pair's_order": {"agree": 19, "disagree": 0, "too_close_to_tell": 9}, "mean_difference": 0.0163, "mean_absolute_difference_as_percent_of_the_mean_size": 9.7, "mean_absolute_difference_in_changes_between_members_as_percent_of_their_mean_size": 9.7}, "RPBE against r²SCAN+rVV10": {"on_each_member's_sign": {"agree": 6, "disagree": 0, "too_close_to_tell": 2}, "on_each_pair's_order": {"agree": 20, "disagree": 2, "too_close_to_tell": 6}, "mean_difference": 0.165, "mean_absolute_difference_as_percent_of_the_mean_size": 74.5, "mean_absolute_difference_in_changes_between_members_as_percent_of_their_mean_size": 102.6}}}, {"quantity": "the saddle's energy from the gas, in eV", "methods_and_checks": [{"for": ["bare Al(111)", "bare Cu(111)", "bare Ir(111)", "bare Mo(110)", "bare Pt(111)", "bare Rh(111)", "bare Ru(0001)", "bare Ta(110)", "bare TiN(100)", "bare W(110)"], "about": "Plane-wave PAW DFT on slabs in the DFT code, with no zero-point terms. A learned potential proposed the structures, r²SCAN+rVV10 converged them, and any other method is a single point on those. This sort of step missed our check against measurements. Against 10 barriers from the gas to the dissociation of H₂, CH₄ and NH₃ on elemental metals, derived from experiments, r²SCAN+rVV10 was off by 0.34 eV on average (55% of their mean size), and too low in 9. Of 24 differences over 0.3 eV between those cases, r²SCAN+rVV10 had the right sign in 24, and was off by 0.26 eV (35%) on average. Most of the references are for a rigid face, where ours relaxes. That of H₂ on Ru is on the way in from the gas, where ours is a later saddle. No precursor was checked. RPBE has no dispersion term, so can put a state that dispersion binds, as it does a large adsorbed molecule, far too high. The methods' agreement is therefore also counted without it."}, {"for": ["bare Co(0001)"], "about": "Plane-wave PAW DFT on slabs in the DFT code, with no zero-point terms. A learned potential proposed the structures, r²SCAN+rVV10 converged them, and any other method is a single point on those. This sort of step missed our check against measurements. Against 10 barriers from the gas to the dissociation of H₂, CH₄ and NH₃ on elemental metals, derived from experiments, r²SCAN+rVV10 was off by 0.34 eV on average (55% of their mean size), and too low in 9. Of 24 differences over 0.3 eV between those cases, r²SCAN+rVV10 had the right sign in 24, and was off by 0.26 eV (35%) on average. Most of the references are for a rigid face, where ours relaxes. That of H₂ on Ru is on the way in from the gas, where ours is a later saddle. No precursor was checked. The methods' agreement is therefore also counted without them."}], "members": [{"member": "bare Al(111)", "r²SCAN+rVV10": -1.21, "rev-vdW-DF2": -1.27, "RPBE": 0.15}, {"member": "bare Co(0001)", "r²SCAN+rVV10": -3.0, "rev-vdW-DF2": -2.57, "RPBE": -0.45}, {"member": "bare Cu(111)", "r²SCAN+rVV10": -1.41, "rev-vdW-DF2": -0.76, "RPBE": 1.12}, {"member": "bare Ir(111)", "r²SCAN+rVV10": -2.61, "rev-vdW-DF2": -1.98, "RPBE": 0.19}, {"member": "bare Mo(110)", "note": "A path with no barrier was found."}, {"member": "bare Pt(111)", "note": "Its own record lists a doubt.", "r²SCAN+rVV10": -2.06, "rev-vdW-DF2": -1.52, "RPBE": 0.5}, {"member": "bare Rh(111)", "note": "Its own record lists a doubt.", "r²SCAN+rVV10": -3.47, "rev-vdW-DF2": -2.85, "RPBE": -0.63}, {"member": "bare Ru(0001)", "r²SCAN+rVV10": -4.0, "rev-vdW-DF2": -3.36, "RPBE": -1.12}, {"member": "bare Ta(110)", "note": "A path with no barrier was found."}, {"member": "bare TiN(100)", "r²SCAN+rVV10": -3.6, "rev-vdW-DF2": -3.05, "RPBE": -1.11}, {"member": "bare W(110)", "note": "A path with no barrier was found."}], "agreement": {"margin": 0.03, "rev-vdW-DF2 against r²SCAN+rVV10": {"on_each_member's_sign": {"agree": 8, "disagree": 0}, "on_each_pair's_order": {"agree": 27, "disagree": 1}, "mean_difference": 0.5, "mean_absolute_difference_as_percent_of_the_mean_size": 19.3, "mean_absolute_difference_in_changes_between_members_as_percent_of_their_mean_size": 18.1}, "RPBE against r²SCAN+rVV10": {"on_each_member's_sign": {"agree": 4, "disagree": 4}, "on_each_pair's_order": {"agree": 24, "disagree": 3, "too_close_to_tell": 1}, "mean_difference": 2.5, "mean_absolute_difference_as_percent_of_the_mean_size": 93.7, "mean_absolute_difference_in_changes_between_members_as_percent_of_their_mean_size": 37.6}}}, {"quantity": "the adsorption energy, in eV", "methods_and_checks": [{"for": ["bare Al(111)", "bare Cu(111)", "bare Ir(111)", "bare Mo(110)", "bare Pt(111)", "bare Rh(111)", "bare Ru(0001)", "bare Ta(110)", "bare TiN(100)"], "about": "Plane-wave PAW DFT on slabs in the DFT code, with no zero-point terms. A learned potential proposed the structures, r²SCAN+rVV10 converged them, and any other method is a single point on those. This sort of step missed our check against measurements. Against 10 barriers from the gas to the dissociation of H₂, CH₄ and NH₃ on elemental metals, derived from experiments, r²SCAN+rVV10 was off by 0.34 eV on average (55% of their mean size), and too low in 9. Of 24 differences over 0.3 eV between those cases, r²SCAN+rVV10 had the right sign in 24, and was off by 0.26 eV (35%) on average. Most of the references are for a rigid face, where ours relaxes. That of H₂ on Ru is on the way in from the gas, where ours is a later saddle. No precursor was checked. RPBE has no dispersion term, so can put a state that dispersion binds, as it does a large adsorbed molecule, far too high. The methods' agreement is therefore also counted without it."}, {"for": ["bare Co(0001)"], "about": "Plane-wave PAW DFT on slabs in the DFT code, with no zero-point terms. A learned potential proposed the structures, r²SCAN+rVV10 converged them, and any other method is a single point on those. This sort of step missed our check against measurements. Against 10 barriers from the gas to the dissociation of H₂, CH₄ and NH₃ on elemental metals, derived from experiments, r²SCAN+rVV10 was off by 0.34 eV on average (55% of their mean size), and too low in 9. Of 24 differences over 0.3 eV between those cases, r²SCAN+rVV10 had the right sign in 24, and was off by 0.26 eV (35%) on average. Most of the references are for a rigid face, where ours relaxes. That of H₂ on Ru is on the way in from the gas, where ours is a later saddle. No precursor was checked. The methods' agreement is therefore also counted without them."}], "members": [{"member": "bare Al(111)", "r²SCAN+rVV10": -1.3, "rev-vdW-DF2": -1.39, "RPBE": 0.11}, {"member": "bare Co(0001)", "r²SCAN+rVV10": -3.03, "rev-vdW-DF2": -2.66, "RPBE": -0.53}, {"member": "bare Cu(111)", "r²SCAN+rVV10": -1.61, "rev-vdW-DF2": -0.99, "RPBE": 0.91}, {"member": "bare Ir(111)", "r²SCAN+rVV10": -2.85, "rev-vdW-DF2": -2.23, "RPBE": -0.02}, {"member": "bare Mo(110)", "note": "Its own record lists a doubt.", "r²SCAN+rVV10": -4.76, "rev-vdW-DF2": -4.31, "RPBE": -2.33}, {"member": "bare Pt(111)", "note": "Its own record lists a doubt.", "r²SCAN+rVV10": -2.26, "rev-vdW-DF2": -1.71, "RPBE": 0.46}, {"member": "bare Rh(111)", "note": "Its own record lists a doubt.", "r²SCAN+rVV10": -3.54, "rev-vdW-DF2": -2.91, "RPBE": -0.65}, {"member": "bare Ru(0001)", "r²SCAN+rVV10": -4.08, "rev-vdW-DF2": -3.48, "RPBE": -1.25}, {"member": "bare Ta(110)", "note": "Its own record lists a doubt.", "r²SCAN+rVV10": -5.72, "rev-vdW-DF2": -4.74, "RPBE": -2.51}, {"member": "bare TiN(100)", "r²SCAN+rVV10": -4.63, "rev-vdW-DF2": -4.09, "RPBE": -2.15}], "agreement": {"margin": 0.03, "rev-vdW-DF2 against r²SCAN+rVV10": {"on_each_member's_sign": {"agree": 10, "disagree": 0}, "on_each_pair's_order": {"agree": 44, "disagree": 1}, "mean_difference": 0.527, "mean_absolute_difference_as_percent_of_the_mean_size": 16.1, "mean_absolute_difference_in_changes_between_members_as_percent_of_their_mean_size": 16.2}, "RPBE against r²SCAN+rVV10": {"on_each_member's_sign": {"agree": 6, "disagree": 3, "too_close_to_tell": 1}, "on_each_pair's_order": {"agree": 43, "disagree": 2}, "mean_difference": 2.58, "mean_absolute_difference_as_percent_of_the_mean_size": 76.4, "mean_absolute_difference_in_changes_between_members_as_percent_of_their_mean_size": 28.7}}}, {"quantity": "the reaction energy, in eV", "methods_and_checks": [{"for": ["bare Al(111)", "bare Cu(111)", "bare Ir(111)", "bare Mo(110)", "bare Pt(111)", "bare Rh(111)", "bare Ru(0001)", "bare Ta(110)", "bare TiN(100)", "bare W(110)"], "about": "Plane-wave PAW DFT on slabs in the DFT code, with no zero-point terms. A learned potential proposed the structures, r²SCAN+rVV10 converged them, and any other method is a single point on those. This sort of step missed our check against measurements. Against 10 barriers from the gas to the dissociation of H₂, CH₄ and NH₃ on elemental metals, derived from experiments, r²SCAN+rVV10 was off by 0.34 eV on average (55% of their mean size), and too low in 9. Of 24 differences over 0.3 eV between those cases, r²SCAN+rVV10 had the right sign in 24, and was off by 0.26 eV (35%) on average. Most of the references are for a rigid face, where ours relaxes. That of H₂ on Ru is on the way in from the gas, where ours is a later saddle. No precursor was checked. RPBE has no dispersion term, so can put a state that dispersion binds, as it does a large adsorbed molecule, far too high. The methods' agreement is therefore also counted without it."}, {"for": ["bare Co(0001)"], "about": "Plane-wave PAW DFT on slabs in the DFT code, with no zero-point terms. A learned potential proposed the structures, r²SCAN+rVV10 converged them, and any other method is a single point on those. This sort of step missed our check against measurements. Against 10 barriers from the gas to the dissociation of H₂, CH₄ and NH₃ on elemental metals, derived from experiments, r²SCAN+rVV10 was off by 0.34 eV on average (55% of their mean size), and too low in 9. Of 24 differences over 0.3 eV between those cases, r²SCAN+rVV10 had the right sign in 24, and was off by 0.26 eV (35%) on average. Most of the references are for a rigid face, where ours relaxes. That of H₂ on Ru is on the way in from the gas, where ours is a later saddle. No precursor was checked. The methods' agreement is therefore also counted without them."}], "members": [{"member": "bare Al(111)", "r²SCAN+rVV10": -1.85, "rev-vdW-DF2": -1.9, "RPBE": -0.5}, {"member": "bare Co(0001)", "r²SCAN+rVV10": -3.64, "rev-vdW-DF2": -3.16, "RPBE": -0.84}, {"member": "bare Cu(111)", "r²SCAN+rVV10": -2.04, "rev-vdW-DF2": -1.3, "RPBE": 0.64}, {"member": "bare Ir(111)", "r²SCAN+rVV10": -3.13, "rev-vdW-DF2": -2.41, "RPBE": -0.21}, {"member": "bare Mo(110)", "note": "Its own record lists a doubt.", "r²SCAN+rVV10": -5.56, "rev-vdW-DF2": -5.06, "RPBE": -2.82}, {"member": "bare Pt(111)", "note": "Its own record lists a doubt.", "r²SCAN+rVV10": -2.62, "rev-vdW-DF2": -1.97, "RPBE": 0.08}, {"member": "bare Rh(111)", "note": "Its own record lists a doubt.", "r²SCAN+rVV10": -4.05, "rev-vdW-DF2": -3.35, "RPBE": -1.11}, {"member": "bare Ru(0001)", "r²SCAN+rVV10": -4.8, "rev-vdW-DF2": -4.12, "RPBE": -1.91}, {"member": "bare Ta(110)", "note": "Its own record lists a doubt.", "r²SCAN+rVV10": -6.19, "rev-vdW-DF2": -5.34, "RPBE": -3.34}, {"member": "bare TiN(100)", "r²SCAN+rVV10": -4.6, "rev-vdW-DF2": -4.02, "RPBE": -1.97}, {"member": "bare W(110)", "r²SCAN+rVV10": -5.52, "rev-vdW-DF2": -4.97, "RPBE": -2.98}], "agreement": {"margin": 0.03, "rev-vdW-DF2 against r²SCAN+rVV10": {"on_each_member's_sign": {"agree": 11, "disagree": 0}, "on_each_pair's_order": {"agree": 54, "disagree": 1}, "mean_difference": 0.582, "mean_absolute_difference_as_percent_of_the_mean_size": 14.8, "mean_absolute_difference_in_changes_between_members_as_percent_of_their_mean_size": 13.5}, "RPBE against r²SCAN+rVV10": {"on_each_member's_sign": {"agree": 9, "disagree": 2}, "on_each_pair's_order": {"agree": 50, "disagree": 5}, "mean_difference": 2.64, "mean_absolute_difference_as_percent_of_the_mean_size": 66.0, "mean_absolute_difference_in_changes_between_members_as_percent_of_their_mean_size": 21.9}}}]}